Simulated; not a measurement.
{"formula": "AlP", "crystal": "AlP", "space_group": "F-43m", "property": "how much a point defect lowers the lattice thermal conductivity", "of": {"defect": "Y on Al's site", "site": "4a (0, 0, 0)", "charge": 0, "unpaired_electrons": 0, "guest's_distance_from_that_site_in_r²SCAN_Å": 0.01, "masses_amu": {"Y": 88.9, "Al": 27.0}, "1e20_per_cm3_as_percent_of_the_atoms": 0.2}, "series": ["Defects on Al's site in AlP, at a charge of 0, as scatterers of heat", "Y on Al's site in AlP, at each charge, as a scatterer of heat", "Y on Al's site in different crystals, at a charge of 0, as a scatterer of heat"], "method": {"programs": "VASP 6.6.1 for the forces, phono3py 4.13 for three-phonon scattering and the Boltzmann equation, FourPhonon 1.3 for four-phonon scattering, and our own scripts for the sum over the three lowest branches, isotope scattering (by Tamura's formula), relaxations, force constants and T-matrix", "steps": ["The defect's spin and starting structure were taken from a separate search of ours in VASP, among several structures.", "It was relaxed in r²SCAN in supercells of 64 and 216 sites, and from r²SCAN's structure in HSE06 and in PBEsol in 64, each at that method's own lattice constants. Since one k-point can distort a defect in the small supercell, r²SCAN relaxed it there with 4 symmetric ones, and the force that one alone then leaves was taken out of the other two methods' relaxations. Its distances and stretching constants are given for the large supercell in r²SCAN, and for the small one in the other two.", "In each of those, force constants were calculated for the guest and its first neighbours, and for any far-moved or spin-bearing atoms and their neighbours, by moves of ±0.02 Å, with symmetry used for equivalent atoms. In r²SCAN's small supercell that was done for the nearest 17 atoms, out to about the second neighbours, and every method takes the outer ones' part from there. HSE06 and PBEsol take the change from the small supercell to the large one from r²SCAN. Further out, to about 11 Å, the change in the force constants comes from the defect's strain and the pure crystal's third-order constants.", "Each phonon's rate of scattering is the T-matrix's, which holds to all orders for one defect in an endless crystal (after Mingo and others, 2010). It's averaged over the defect's orientations, multiplied by the concentration, and added to the phonon's other rates. A rate that is given for a frequency is a weighted mean over the phonons within about 12% of it, each scaled to it as the fourth power (or within about 20% and as the square, for the pure crystal's). So near a sharp resonance it can be far from the rate at that very frequency. Mass and bonds interfere, so their separate parts don't add up to the whole. A resonance here is a frequency at which one scattering channel's phase shift rises through an odd multiple of π/2, where that channel scatters as strongly as it can. It may be sharp or very broad, and is counted only if the shift goes on by at least 0.1π before it falls back. The shifts are found with the crystal's spectrum smoothed over about 0.2% of its highest frequency, so a resonance that needs a sharper feature of that spectrum, such as a flat band's edge, isn't counted. In 200 tests on coarser grids of frequencies and wavevectors, 96% gave the same result within 3%. In the others the lowest resonance moved by up to 60%, or was found on only one grid.", "The pure crystal was relaxed in each method, at 0 K and with no thermal expansion. HSE06's was relaxed in r²SCAN with the hybrid's change in the forces and stress added, as found in a supercell of 64 atoms.", "Its harmonic force constants come from moving each atom by ±0.02 Å, in r²SCAN in a supercell of 216 atoms. HSE06's and PBEsol's are those, plus the method's own difference from r²SCAN in 64 atoms. Each supercell has one k-point, away from Γ, and a cutoff of 420 eV. The dipoles' long-range part has VASP's Born charges in PBEsol, and the electronic permittivity in r²SCAN from our DFT code. It's multiplied by 1.00 in HSE06 and 0.90 in PBEsol, as fitted to their distant force constants.", "Its third- and fourth-order constants were fitted to the forces in small, randomly shaken supercells, in r²SCAN and in PBEsol. HSE06 has no fit of its own. It takes r²SCAN's, with the third order multiplied by 1.00, the ratio of the two methods' cubic forces in one shaken supercell.", "The conductivity is the lattice's alone, with three-phonon, four-phonon and natural isotope scattering, and is a mean over directions unless one is named. Relaxation times were summed over a mesh of 29,791 wavevectors, except in the three lowest branches, which our own script summed over 6,000 distinct ones that crowd towards Γ. There the three- and four-phonon rates are interpolated, with the three-phonon ones near Γ calculated on meshes two and four times as fine. For longer waves than were calculated, both are taken to fall as the square of the frequency. What the full solution of the Boltzmann equation adds to the relaxation times' result was taken from a mesh of 9,261 wavevectors, and the tunnelling between branches was added."], "known_error": "This method missed our pass mark against measurements at 300 K. For 11 impurities that give few free carriers, r²SCAN's added thermal resistivity is typically off by a factor of 1.6, either way, where the mark was 1.5. The worst three are off by 2.5 to 3, and the conductivity itself typically by 22%. Of 21 pairs of their samples that differ clearly, 15 are in the right order. A twelfth impurity gave no result. The change in the force constants is cut off beyond the nearest atoms, in every method alike. Against r²SCAN's own forces for a frozen sound wave, on ten dopants, that put the bonds' part of the scattering off by about 10% in the middle of the acoustic band, and by a typical factor of 1.5 (2.7 at worst) at the lowest frequencies tested, either way. Against published calculations of 12 defects, r²SCAN's added resistivity is within 40% for nine. For three shallow dopants it's about two to four times smaller than theirs, which we haven't explained."}, "results": {"r²SCAN": {"mean_conductivity_at_300_K_W_per_m_K": {"pure": 107, "1e17 per cm³": 107, "1e18 per cm³": 101, "1e19 per cm³": 82.1, "1e20 per cm³": 44.5, "1e21 per cm³": 15.9}, "defects_per_cm3_that_lower_it_by": {"a tenth": 2.2e+18, "half": 5.9e+19}, "with_1e20_defects_per_cm3": {"fall_at_300_K_percent": 59, "added_thermal_resistivity_at_300_K_m_K_per_kW": 13, "conductivity_at_300_K_with_part_of_the_scattering_W_per_m_K": {"the change of mass alone": 56.0, "the change of the bonds alone": 53.0}, "other_conductivities_W_per_m_K": {"at 200 K": {"pure": 195, "with_defects": 60.8}, "at 400 K": {"pure": 73.8, "with_defects": 35.7}, "at 600 K": {"pure": 44.3, "with_defects": 25.5}, "with boundaries that limit free paths to 20 nm, at 300 K": {"pure": 14.5, "with_defects": 11.1}, "with boundaries that limit free paths to 100 nm, at 300 K": {"pure": 37.5, "with_defects": 21.3}, "with boundaries that limit free paths to 1000 nm, at 300 K": {"pure": 76.3, "with_defects": 31.5}}, "below_which_half_of_the_heat_is_carried_by_relaxation_times_at_300_K": {"frequency_THz": {"pure": 3.4}, "free_path_nm": {"pure": 190}}, "mean_scattering_rates_of_phonons_at_300_K_per_ns": {"1 THz": {"by_the_defects": 0.82, "by_their_mass_alone": 0.2, "by_their_bonds_alone": 0.39, "in_the_pure_crystal": 2.7}, "1.5 THz": {"by_the_defects": 12, "by_their_mass_alone": 1.4, "by_their_bonds_alone": 2.6, "in_the_pure_crystal": 5.5}, "2 THz": {"by_the_defects": 480, "by_their_mass_alone": 7.4, "by_their_bonds_alone": 16, "in_the_pure_crystal": 6.9}, "3 THz": {"by_the_defects": 85, "by_their_mass_alone": 150, "by_their_bonds_alone": 230, "in_the_pure_crystal": 25}, "4 THz": {"by_the_defects": 100, "by_their_mass_alone": 76, "by_their_bonds_alone": 110, "in_the_pure_crystal": 40}, "6 THz": {"by_the_defects": 74, "by_their_mass_alone": 47, "by_their_bonds_alone": 50, "in_the_pure_crystal": 56}}}, "lowest_resonance": {"frequency_THz": 2.1}, "the_guest's_neighbours": [{"to": "4 P", "distance_Å": 2.65, "stretching_constant_eV_per_Å2": 7.5}], "Al's_neighbours_in_the_pure_crystal": [{"to": "4 P", "distance_Å": 2.37, "stretching_constant_eV_per_Å2": 6.3}], "principal_stiffnesses_against_moving_that_atom_alone_eV_per_Å2": {"Y": [11.0, 11.0, 11.0], "Al in the pure crystal": [11.3, 11.3, 11.3]}}, "HSE06": {"mean_conductivity_at_300_K_W_per_m_K": {"pure": 107, "1e17 per cm³": 106, "1e18 per cm³": 100, "1e19 per cm³": 81.5, "1e20 per cm³": 44.8, "1e21 per cm³": 16.2}, "defects_per_cm3_that_lower_it_by": {"a tenth": 2.1e+18, "half": 6e+19}, "with_1e20_defects_per_cm3": {"fall_at_300_K_percent": 58, "added_thermal_resistivity_at_300_K_m_K_per_kW": 13, "conductivity_at_300_K_with_part_of_the_scattering_W_per_m_K": {"the change of mass alone": 56.0, "the change of the bonds alone": 53.3}, "other_conductivities_W_per_m_K": {"at 200 K": {"pure": 194, "with_defects": 61.4}, "at 400 K": {"pure": 73.2, "with_defects": 35.7}, "at 600 K": {"pure": 44.3, "with_defects": 25.6}, "with boundaries that limit free paths to 20 nm, at 300 K": {"pure": 14.3, "with_defects": 11.0}, "with boundaries that limit free paths to 100 nm, at 300 K": {"pure": 36.7, "with_defects": 21.1}, "with boundaries that limit free paths to 1000 nm, at 300 K": {"pure": 75.0, "with_defects": 31.4}}, "below_which_half_of_the_heat_is_carried_by_relaxation_times_at_300_K": {"frequency_THz": {"pure": 3.2}, "free_path_nm": {"pure": 220}}, "mean_scattering_rates_of_phonons_at_300_K_per_ns": {"1 THz": {"by_the_defects": 0.82, "by_their_mass_alone": 0.21, "by_their_bonds_alone": 0.39, "in_the_pure_crystal": 2.7}, "1.5 THz": {"by_the_defects": 12, "by_their_mass_alone": 1.4, "by_their_bonds_alone": 2.7, "in_the_pure_crystal": 5.5}, "2 THz": {"by_the_defects": 500, "by_their_mass_alone": 7.7, "by_their_bonds_alone": 16, "in_the_pure_crystal": 6.8}, "3 THz": {"by_the_defects": 84, "by_their_mass_alone": 160, "by_their_bonds_alone": 210, "in_the_pure_crystal": 24}, "4 THz": {"by_the_defects": 96, "by_their_mass_alone": 72, "by_their_bonds_alone": 100, "in_the_pure_crystal": 42}, "6 THz": {"by_the_defects": 71, "by_their_mass_alone": 46, "by_their_bonds_alone": 49, "in_the_pure_crystal": 55}}}, "lowest_resonance": {"frequency_THz": 2.0}, "the_guest's_neighbours": [{"to": "4 P", "distance_Å": 2.63, "stretching_constant_eV_per_Å2": 7.7}], "Al's_neighbours_in_the_pure_crystal": [{"to": "4 P", "distance_Å": 2.37, "stretching_constant_eV_per_Å2": 6.5}], "principal_stiffnesses_against_moving_that_atom_alone_eV_per_Å2": {"Y": [11.1, 11.1, 11.1], "Al in the pure crystal": [11.4, 11.4, 11.4]}}, "PBEsol": {"mean_conductivity_at_300_K_W_per_m_K": {"pure": 84.3, "1e17 per cm³": 83.6, "1e18 per cm³": 79.5, "1e19 per cm³": 64.7, "1e20 per cm³": 37.5, "1e21 per cm³": 14.5}, "defects_per_cm3_that_lower_it_by": {"a tenth": 2.3e+18, "half": 6.9e+19}, "with_1e20_defects_per_cm3": {"fall_at_300_K_percent": 56, "added_thermal_resistivity_at_300_K_m_K_per_kW": 15, "conductivity_at_300_K_with_part_of_the_scattering_W_per_m_K": {"the change of mass alone": 47.5, "the change of the bonds alone": 43.1}, "other_conductivities_W_per_m_K": {"at 200 K": {"pure": 153, "with_defects": 52.4}, "at 400 K": {"pure": 57.6, "with_defects": 29.4}, "at 600 K": {"pure": 34.6, "with_defects": 20.6}, "with boundaries that limit free paths to 20 nm, at 300 K": {"pure": 12.0, "with_defects": 9.49}, "with boundaries that limit free paths to 100 nm, at 300 K": {"pure": 28.6, "with_defects": 17.6}, "with boundaries that limit free paths to 1000 nm, at 300 K": {"pure": 57.2, "with_defects": 25.8}}, "below_which_half_of_the_heat_is_carried_by_relaxation_times_at_300_K": {"frequency_THz": {"pure": 2.6}, "free_path_nm": {"pure": 310}}, "mean_scattering_rates_of_phonons_at_300_K_per_ns": {"1 THz": {"by_the_defects": 1.3, "by_their_mass_alone": 0.26, "by_their_bonds_alone": 0.62, "in_the_pure_crystal": 3.0}, "1.5 THz": {"by_the_defects": 39, "by_their_mass_alone": 2.0, "by_their_bonds_alone": 4.9, "in_the_pure_crystal": 6.0}, "2 THz": {"by_the_defects": 300, "by_their_mass_alone": 12, "by_their_bonds_alone": 51, "in_the_pure_crystal": 7.8}, "3 THz": {"by_the_defects": 97, "by_their_mass_alone": 120, "by_their_bonds_alone": 130, "in_the_pure_crystal": 37}, "4 THz": {"by_the_defects": 77, "by_their_mass_alone": 47, "by_their_bonds_alone": 76, "in_the_pure_crystal": 71}, "6 THz": {"by_the_defects": 53, "by_their_mass_alone": 33, "by_their_bonds_alone": 41, "in_the_pure_crystal": 87}}}, "lowest_resonance": {"frequency_THz": 1.8}, "the_guest's_neighbours": [{"to": "4 P", "distance_Å": 2.63, "stretching_constant_eV_per_Å2": 7.4}], "Al's_neighbours_in_the_pure_crystal": [{"to": "4 P", "distance_Å": 2.37, "stretching_constant_eV_per_Å2": 6.3}], "principal_stiffnesses_against_moving_that_atom_alone_eV_per_Å2": {"Y": [10.6, 10.6, 10.6], "Al in the pure crystal": [10.8, 10.8, 10.8]}}}, "agreement": "At 300 K, 1e20 of these defects per cm³ lower the mean conductivity by 59% in r²SCAN, 58% in HSE06 and 56% in PBEsol. So the methods agree closely on the added resistivity, whose largest value is 1.14 times the smallest. Beside that of the Al that it replaces, the guest's mean stiffness is 2% lower in r²SCAN, 2% lower in HSE06 and 2% lower in PBEsol. In every method the changes of mass and of the bonds scatter about equally. The lowest resonance is at 2.1 THz in r²SCAN, 2.0 THz in HSE06 and 1.8 THz in PBEsol.", "structure": {"host": {"cell_in_Å": {"r²SCAN": {"a": 5.473}, "HSE06": {"a": 5.47}, "PBEsol": {"a": 5.471}}, "sites_in_r²SCAN": [["Al", "4a", 0.0, 0.0, 0.0], ["P", "4c", 0.25, 0.25, 0.25]], "starting_structure": "a measured one from the Crystallography Open Database"}, "the_guest's_place_in_r²SCAN_as_fractions_of_the_cell": [0.001, 0.001, 0.999], "nearby_atoms_in_r²SCAN_in_Å_from_the_guest_with_x_along_a_and_y_in_the_plane_of_a_and_b": [["Y", 0.0, 0.0, 0.0], ["P", 1.52, 1.52, 1.53], ["P", -1.53, -1.53, 1.53], ["P", -1.53, 1.52, -1.52], ["P", 1.52, -1.53, -1.52], ["Al", 2.78, 2.78, 0.01], ["Al", -2.79, 0.0, -2.78], ["Al", -0.01, 2.78, -2.78], ["Al", 2.78, 0.0, 2.79], ["Al", 2.78, -2.79, 0.0], ["Al", 0.0, -2.79, -2.78], ["Al", 2.78, -0.01, -2.78], ["Al", -2.79, 2.78, 0.0], ["Al", 0.0, 2.78, 2.79], ["Al", -2.79, -2.79, 0.01], ["Al", -0.01, -2.79, 2.79], ["Al", -2.79, -0.01, 2.79]]}, "notes": {"on all the methods": ["These values are for this defect alone, spread at random, with no clusters or precipitates. The higher concentrations may be far more than the crystal can dissolve.", "Spin–orbit coupling is left out.", "In r²SCAN, the added resistivity at 1e20 per cm³ changes by 0.15% without the finest mesh of wavevectors, by relaxation times, and by 1.7% if the second neighbours' own force constants come from the strain alone.", "In the small supercell, one k-point leaves a force of up to 0.11 eV/Å in r²SCAN on the structure that was relaxed with several. So the defect feels its periodic images strongly there, and the other methods' differences from r²SCAN are less sure.", "The pure crystal's own force constants and scattering rates were calculated once beforehand, in 86 core-hours, which the runs below leave out."], "on PBEsol": ["Left free, it lost some of the symmetry of r²SCAN's structure in the small supercell, but gained under 1 meV by that. The single k-point lacks that symmetry too and is the likely cause, so it was relaxed again with the symmetry held, and that is the structure used."]}, "run_times": ["r²SCAN relaxation in VASP, 2 runs (64 to 216 atoms): 550 to 960 s each on 32 vCPUs (AMD EPYC).", "r²SCAN relaxation in VASP (64 atoms): 49 s on 16 vCPUs (AMD EPYC).", "r²SCAN force constants in VASP (64 atoms): 752 s on 16 vCPUs (AMD EPYC).", "the change in the force constants, and the supercell's stability, 4 runs: 1 to 2 s each on 4 vCPUs (AMD EPYC, Intel Xeon).", "r²SCAN force constants in VASP, 2 runs (216 atoms): 983 to 1,295 s each on 32 vCPUs (AMD EPYC, Intel Xeon).", "the T-matrix, and the Boltzmann equation in phono3py, 3 runs: 338 to 467 s each on 16 vCPUs (AMD EPYC, Intel Xeon).", "the scattering's phase shifts, for any resonances, 3 runs: 78 to 84 s each on 16 vCPUs (AMD EPYC).", "HSE06 relaxation in VASP (64 atoms): 265 s on 16 vCPUs (Intel Xeon).", "HSE06 force constants in VASP (64 atoms): 1,290 s on 16 vCPUs (AMD EPYC).", "PBEsol relaxation in VASP, 2 runs (64 atoms): 66 to 78 s each on 16 vCPUs (AMD EPYC).", "PBEsol force constants in VASP (64 atoms): 182 s on 16 vCPUs (Intel Xeon)."]}